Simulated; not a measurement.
{"series": "BF*, on the clean faces of conductors", "what_changes": "the face", "about": "These values are gathered from the members' own records, and the series may have further members that aren't given here. A pair of members is compared in the methods that have both. The methods disagree on it if two put it in opposite orders, each by more than any stated margin, and it's otherwise too close to tell if one is within that margin. Signs are counted likewise. A percentage is null where the mean size is within the margin. Agreement between methods doesn't show that they're right.", "quantities": [{"quantity": "the energy of BH3(g) + HF(g) → BF* + 2 H2(g), in eV", "methods_and_checks": ["Plane-wave PAW DFT. rev-vdW-DF2 made the structures and vibrations, from starts that learned potentials proposed, and r²SCAN+rVV10, optB88-vdW and RPBE are single points on those structures. optB88-vdW is close kin to rev-vdW-DF2, so their agreement shows little, and RPBE has no dispersion, so it binds large fragments too weakly. A star marks what is adsorbed. Each fragment is alone in its cell on a clean face, where a film that grows is crowded and rough. Energies are electronic, with no zero-point energy unless they say so. Against 9 binding energies of H, O and small molecules on Ru, Rh and Ir, derived from measurements, the mean absolute error was 0.33 eV (29% of the mean size) in rev-vdW-DF2, 0.49 (43%) in r²SCAN+rVV10, 0.33 (29%) in optB88-vdW and 0.29 (25%) in RPBE. In rev-vdW-DF2, all of them were too strong. RPBE's error is mostly that of NH₃ and two alkanes, which it binds too weakly or not at all. In rev-vdW-DF2, 7 differences between them of over 0.2 eV (0.61 on average) were 25% off, and 100% had the right sign. So rev-vdW-DF2 missed our pass mark (0.2 eV and 25%, with differences under 50% off and 85% right in sign). Trends between faces are barely tested. No measured case had a halogen, a precursor or a large ligand, or was on Mo or a compound."], "members": [{"member": "Ir(100)", "rev-vdW-DF2": -3.67, "r²SCAN+rVV10": -3.91, "optB88-vdW": -3.55, "RPBE": -3.23}, {"member": "Ir(111)", "rev-vdW-DF2": -3.37, "r²SCAN+rVV10": -3.57, "optB88-vdW": -3.28, "RPBE": -2.91}, {"member": "Ir(211)", "rev-vdW-DF2": -3.53, "r²SCAN+rVV10": -3.83, "optB88-vdW": -3.39, "RPBE": -3.02}, {"member": "Mo(110)", "rev-vdW-DF2": -2.63, "r²SCAN+rVV10": -2.74, "optB88-vdW": -2.57, "RPBE": -2.25}, {"member": "Mo(111)", "rev-vdW-DF2": -2.56, "r²SCAN+rVV10": -2.7, "optB88-vdW": -2.45, "RPBE": -2.12}, {"member": "Mo(321)", "rev-vdW-DF2": -2.8, "r²SCAN+rVV10": -2.92, "optB88-vdW": -2.7, "RPBE": -2.35}, {"member": "Pt(111)", "rev-vdW-DF2": -3.53, "r²SCAN+rVV10": -3.77, "optB88-vdW": -3.46, "RPBE": -3.06}, {"member": "Rh(100)", "rev-vdW-DF2": -3.41, "r²SCAN+rVV10": -3.62, "optB88-vdW": -3.3, "RPBE": -2.93}, {"member": "Rh(111)", "rev-vdW-DF2": -3.19, "r²SCAN+rVV10": -3.37, "optB88-vdW": -3.12, "RPBE": -2.72}, {"member": "Rh(211)", "rev-vdW-DF2": -3.38, "r²SCAN+rVV10": -3.62, "optB88-vdW": -3.25, "RPBE": -2.84}, {"member": "Ru(0001)", "rev-vdW-DF2": -2.91, "r²SCAN+rVV10": -3.04, "optB88-vdW": -2.84, "RPBE": -2.45}, {"member": "W(110)", "rev-vdW-DF2": -2.83, "r²SCAN+rVV10": -3.0, "optB88-vdW": -2.74, "RPBE": -2.46}], "agreement": {"margin": 0.05, "all methods but RPBE": {"on_each_member's_sign": {"agree": 12, "disagree": 0}, "on_each_pair's_order": {"agree": 59, "disagree": 1, "too_close_to_tell": 6}}, "all methods": {"on_each_member's_sign": {"agree": 12, "disagree": 0}, "on_each_pair's_order": {"agree": 59, "disagree": 1, "too_close_to_tell": 6}}, "r²SCAN+rVV10 against rev-vdW-DF2": {"on_each_member's_sign": {"agree": 12, "disagree": 0}, "on_each_pair's_order": {"agree": 59, "disagree": 0, "too_close_to_tell": 7}, "mean_difference": -0.19, "mean_absolute_difference_as_percent_of_the_mean_size": 6.0, "mean_absolute_difference_in_changes_between_members_as_percent_of_their_mean_size": 15.3}, "optB88-vdW against rev-vdW-DF2": {"on_each_member's_sign": {"agree": 12, "disagree": 0}, "on_each_pair's_order": {"agree": 61, "disagree": 0, "too_close_to_tell": 5}, "mean_difference": 0.0967, "mean_absolute_difference_as_percent_of_the_mean_size": 3.1, "mean_absolute_difference_in_changes_between_members_as_percent_of_their_mean_size": 6.8}, "RPBE against rev-vdW-DF2": {"on_each_member's_sign": {"agree": 12, "disagree": 0}, "on_each_pair's_order": {"agree": 60, "disagree": 0, "too_close_to_tell": 6}, "mean_difference": 0.456, "mean_absolute_difference_as_percent_of_the_mean_size": 14.5, "mean_absolute_difference_in_changes_between_members_as_percent_of_their_mean_size": 11.8}}}]}